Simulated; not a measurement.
{"material": "Sb(0001) on MoC(10−11) (tungsten carbide structure)", "family": "metal films on conducting carbides and nitrides", "design": {"metal": "Sb(0001)", "substrate": "MoC(10-11)"}, "interface": "Sb(0001) on MoC(10−11) (tungsten carbide structure)", "metal_structure": "α-arsenic", "model": "A clean film on a clean face, at 0 K. It is strained to a common cell with at least six of its atoms to a layer, and never to a smaller one or a multiple of that, even where the two lattices match, so it usually meets the face at many different sites. The work of adhesion is the work to part them, or twice the metal's surface energy if that is less. The contact angle follows from it by the Young–Dupré equation.", "method": "r²SCAN+rVV10 with PAW at 450 eV, in the DFT code. The learned potential PET-MAD searched for the face's reconstruction and the film's placing, and DFT relaxed the lowest that it found, with the ceramic's lower half held and the film's outer layers rigid. There is no dipole correction. Each material's crystal and surface energy, and an insulator's band edges, were calculated once beforehand, and aren't among this design's timed runs.", "check_against_measurements": {"summary": "The work of adhesion was compared with published wetting, mostly read at second hand (Samsonov 1980, Xiao 1996, Nicholas 1998, Frage 2002, and others). Nearly all is of liquid drops, whose works were divided by 0.78, the median ratio of the liquids' measured tensions to the calculated surface energies. Only six pairs on these crystals were scored, too few for a verdict. Changes between Ag, Cu, Co and Ni on TiN were 0.89 J/m² off, against 1.68 for predicting none. The one change of substrate was 2.7 J/m² off, against a single doubtful angle for Co on ZrN, so the least change is supported only for a change of metal. On TiN and TiC, Ag, Cu, Co and Sn came out 0.5 to 1.2 J/m² too high. Pairs that reacted in the laboratory or were disputed were left out, though some are allowed here, such as Co on TiC. The angle was not scored, and the height is unchecked. Those six are all on the rock salt structure. Two that were found later, Cu on Mo₂C and Ag on Ti₂SnC, were missed by 0.1 and 0.2 J/m². The second was calculated to wet fully, so its value is just twice silver's surface energy. The other structures are unchecked, as are films of Sb, Bi and compounds.", "properties": {"work of adhesion": {"bar": "missed, with an error in a change of 1.30 J/m² where at most 0.45 was allowed, on 4 independent changes where 8 were needed", "least_change_taken_as_resolved": "1.5 J/m²"}}}, "work_of_adhesion_J_per_m2": 0.6, "work_to_part_J_per_m2": 1.4, "work_to_part_before_sides_relax_J_per_m2": 1.48, "work_to_part_by_PET_MAD_J_per_m2": 1.13, "given_back_as_sides_relax_J_per_m2": {"film": 0.04, "ceramic": 0.04}, "contact_angle_degrees": 0, "metal_surface_energy_J_per_m2": 0.3, "ceramic_surface_energy_mean_of_both_faces_J_per_m2": 3.87, "first_layer_above_highest_ceramic_atom_angstrom": 2.6, "first_layer_to_nearest_ceramic_atom": {"Sb–C": {"least_angstrom": 3.41, "mean_angstrom": 3.44, "film_atoms": 6, "film_atoms_near_the_least": 6, "near_means_within_angstrom": 0.35}, "Sb–Mo": {"least_angstrom": 2.74, "mean_angstrom": 2.79, "film_atoms": 6, "film_atoms_near_the_least": 6, "near_means_within_angstrom": 0.35}}, "in_the_top_angstrom_of_a_cell_of_the_bare_face": "1 Mo and 1 C", "area_angstrom2": 98.8, "film_principal_strains": [0.0401, -0.0245], "angle_as_laid_between_film_shortest_in_plane_bond_and_face_shortest_repeat_degrees": 0.0, "k_mesh": [3, 2, 1], "crystals": ["MoC is indexed in P-6m2, with a = 2.906 Å, c = 2.815 Å, as DFT relaxed it. It started from the Materials Project's entry mp-2305, which PET-MAD relaxed first.", "Sb is indexed in R-3m, with a = 4.328 Å, c = 11.344 Å, as DFT relaxed it. It started from the Crystallography Open Database's entry 9009655, which PET-MAD relaxed first."], "structure_relaxed_by_PET_MAD": {"cell_angstrom": [[3.131, -8.136, 0.0], [10.05, 5.424, 0.0], [0.0, 0.0, 30.361]], "elements": ["C", "C", "C", "C", "C", "C", "C", "C", "C", "Mo", "Mo", "Mo", "Mo", "Mo", "Mo", "Mo", "Mo", "Mo", "C", "C", "C", "C", "C", "C", "C", "C", "C", "Mo", "Mo", "Mo", "Mo", "Mo", "Mo", "Mo", "Mo", "Mo", "C", "C", "C", "C", "C", "C", "C", "C", "C", "Mo", "Mo", "Mo", "Mo", "Mo", "Mo", "Mo", "Mo", "Mo", "C", "C", "C", "C", "C", "C", "C", "C", "C", "Mo", "Mo", "Mo", "Mo", "Mo", "Mo", "Mo", "Mo", "Mo", "C", "C", "C", "C", "C", "C", "C", "C", "C", "Mo", "Mo", "Mo", "Mo", "Mo", "Mo", "Mo", "Mo", "Mo", "Sb", "Sb", "Sb", "Sb", "Sb", "Sb", "Sb", "Sb", "Sb", "Sb", "Sb", "Sb", "Sb", "Sb", "Sb", "Sb", "Sb", "Sb", "Sb", "Sb", "Sb", "Sb", "Sb", "Sb", "Sb", "Sb", "Sb", "Sb", "Sb", "Sb", "Sb", "Sb", "Sb", "Sb", "Sb", "Sb"], "positions_angstrom": [[3.091, -5.038, 5.5], [9.096, 0.386, 5.5], [6.094, -2.326, 5.5], [2.048, -2.326, 5.5], [8.052, 3.098, 5.5], [5.05, 0.386, 5.5], [1.004, 0.386, 5.5], [10.139, -2.326, 5.5], [7.137, -5.038, 5.5], [5.259, -4.204, 5.746], [11.263, 1.22, 5.746], [8.261, -1.492, 5.746], [4.216, -1.492, 5.746], [10.22, 3.932, 5.746], [7.218, 1.22, 5.746], [3.172, 1.22, 5.746], [12.307, -1.492, 5.746], [9.305, -4.204, 5.746], [4.266, -3.03, 7.317], [10.27, 2.395, 7.317], [7.268, -0.317, 7.317], [3.222, -0.317, 7.317], [12.357, -3.03, 7.317], [6.224, 2.395, 7.317], [5.309, -5.742, 7.317], [11.314, -0.317, 7.317], [8.312, -3.03, 7.317], [3.265, -4.971, 7.6], [9.269, 0.453, 7.6], [6.267, -2.259, 7.6], [2.222, -2.259, 7.6], [8.226, 3.165, 7.6], [5.224, 0.453, 7.6], [1.178, 0.453, 7.6], [10.313, -2.259, 7.6], [7.311, -4.971, 7.6], [2.28, -3.793, 9.179], [8.285, 1.631, 9.179], [5.283, -1.081, 9.179], [1.237, -1.081, 9.179], [10.372, -3.793, 9.179], [4.239, 1.631, 9.179], [3.324, -6.505, 9.179], [9.328, -1.081, 9.179], [6.326, -3.793, 9.179], [4.32, -3.009, 9.492], [10.323, 2.415, 9.487], [7.32, -0.297, 9.49], [3.276, -0.296, 9.488], [12.412, -3.008, 9.491], [6.278, 2.417, 9.49], [5.364, -5.72, 9.494], [11.369, -0.296, 9.492], [8.365, -3.008, 9.495], [4.4, -4.549, 11.091], [10.401, 0.882, 11.048], [7.399, -1.838, 11.073], [3.355, -1.826, 11.037], [9.355, 3.603, 11.045], [6.356, 0.889, 11.036], [2.304, 0.898, 11.066], [11.443, -1.822, 11.097], [8.437, -4.523, 11.087], [2.362, -3.765, 11.386], [8.363, 1.663, 11.385], [5.36, -1.053, 11.388], [1.317, -1.05, 11.382], [10.456, -3.758, 11.389], [4.324, 1.667, 11.384], [3.409, -6.474, 11.394], [9.41, -1.051, 11.388], [6.409, -3.764, 11.396], [2.427, -5.292, 12.895], [8.412, 0.123, 12.897], [5.41, -2.59, 12.897], [1.364, -2.59, 12.898], [7.375, 2.842, 12.903], [4.369, 0.127, 12.904], [0.332, 0.122, 12.891], [9.496, -2.57, 12.898], [6.486, -5.296, 12.895], [4.46, -4.5, 13.206], [10.461, 0.914, 13.181], [7.46, -1.771, 13.19], [3.405, -1.809, 13.182], [9.425, 3.617, 13.184], [6.408, 0.907, 13.182], [2.398, 0.884, 13.19], [11.51, -1.798, 13.202], [8.528, -4.526, 13.21], [4.666, -6.214, 15.645], [6.224, -10.302, 15.868], [9.084, -7.199, 15.873], [11.929, -4.026, 15.802], [10.681, -11.296, 15.627], [13.453, -8.068, 15.776], [7.013, -5.55, 17.238], [8.601, -9.649, 17.35], [11.425, -6.461, 17.381], [4.205, -8.651, 17.318], [13.005, -10.557, 17.217], [5.759, -12.79, 17.299], [2.372, -7.178, 19.569], [3.938, -11.246, 19.569], [6.766, -8.082, 19.569], [9.594, -4.918, 19.569], [8.331, -12.15, 19.569], [11.159, -8.986, 19.569], [4.779, -6.425, 21.08], [6.345, -10.493, 21.08], [9.173, -7.329, 21.08], [12.001, -4.165, 21.08], [10.738, -11.397, 21.08], [13.567, -8.233, 21.08], [7.187, -5.671, 23.351], [8.752, -9.739, 23.351], [11.58, -6.575, 23.351], [4.358, -8.835, 23.351], [13.146, -10.644, 23.351], [5.924, -12.904, 23.351], [2.372, -7.178, 24.861], [3.938, -11.246, 24.861], [6.766, -8.082, 24.861], [9.594, -4.918, 24.861], [8.331, -12.15, 24.861], [11.159, -8.986, 24.861]]}, "structure_relaxed_by_DFT": {"cell_angstrom": [[3.131, -8.136, 0.0], [10.05, 5.424, 0.0], [0.0, 0.0, 30.361]], "elements": ["C", "C", "C", "C", "C", "C", "C", "C", "C", "Mo", "Mo", "Mo", "Mo", "Mo", "Mo", "Mo", "Mo", "Mo", "C", "C", "C", "C", "C", "C", "C", "C", "C", "Mo", "Mo", "Mo", "Mo", "Mo", "Mo", "Mo", "Mo", "Mo", "C", "C", "C", "C", "C", "C", "C", "C", "C", "Mo", "Mo", "Mo", "Mo", "Mo", "Mo", "Mo", "Mo", "Mo", "C", "C", "C", "C", "C", "C", "C", "C", "C", "Mo", "Mo", "Mo", "Mo", "Mo", "Mo", "Mo", "Mo", "Mo", "C", "C", "C", "C", "C", "C", "C", "C", "C", "Mo", "Mo", "Mo", "Mo", "Mo", "Mo", "Mo", "Mo", "Mo", "Sb", "Sb", "Sb", "Sb", "Sb", "Sb", "Sb", "Sb", "Sb", "Sb", "Sb", "Sb", "Sb", "Sb", "Sb", "Sb", "Sb", "Sb", "Sb", "Sb", "Sb", "Sb", "Sb", "Sb", "Sb", "Sb", "Sb", "Sb", "Sb", "Sb", "Sb", "Sb", "Sb", "Sb", "Sb", "Sb"], "positions_angstrom": [[3.091, -5.038, 5.5], [9.096, 0.386, 5.5], [6.094, -2.326, 5.5], [2.048, -2.326, 5.5], [8.052, 3.098, 5.5], [5.05, 0.386, 5.5], [1.004, 0.386, 5.5], [10.139, -2.326, 5.5], [7.137, -5.038, 5.5], [5.259, -4.204, 5.746], [11.263, 1.22, 5.746], [8.261, -1.492, 5.746], [4.216, -1.492, 5.746], [10.22, 3.932, 5.746], [7.218, 1.22, 5.746], [3.172, 1.22, 5.746], [12.307, -1.492, 5.746], [9.305, -4.204, 5.746], [4.266, -3.03, 7.317], [10.27, 2.395, 7.317], [7.268, -0.317, 7.317], [3.222, -0.317, 7.317], [12.357, -3.03, 7.317], [6.224, 2.395, 7.317], [5.309, -5.742, 7.317], [11.314, -0.317, 7.317], [8.312, -3.03, 7.317], [3.265, -4.971, 7.6], [9.269, 0.453, 7.6], [6.267, -2.259, 7.6], [2.222, -2.259, 7.6], [8.226, 3.165, 7.6], [5.224, 0.453, 7.6], [1.178, 0.453, 7.6], [10.313, -2.259, 7.6], [7.311, -4.971, 7.6], [2.28, -3.793, 9.179], [8.285, 1.631, 9.179], [5.283, -1.081, 9.179], [1.237, -1.081, 9.179], [10.372, -3.793, 9.179], [4.239, 1.631, 9.179], [3.324, -6.505, 9.179], [9.328, -1.081, 9.179], [6.326, -3.793, 9.179], [4.317, -3.01, 9.49], [10.321, 2.415, 9.484], [7.319, -0.297, 9.486], [3.274, -0.298, 9.485], [12.407, -3.01, 9.49], [6.274, 2.414, 9.487], [5.36, -5.722, 9.493], [11.364, -0.297, 9.492], [8.362, -3.01, 9.494], [4.377, -4.55, 11.097], [10.382, 0.875, 11.059], [7.379, -1.839, 11.078], [3.336, -1.834, 11.044], [9.335, 3.598, 11.052], [6.338, 0.882, 11.042], [2.284, 0.887, 11.073], [11.422, -1.832, 11.102], [8.416, -4.538, 11.092], [2.341, -3.772, 11.37], [8.346, 1.655, 11.365], [5.344, -1.06, 11.367], [1.299, -1.056, 11.364], [10.43, -3.767, 11.375], [4.3, 1.656, 11.367], [3.387, -6.48, 11.382], [9.388, -1.06, 11.376], [6.389, -3.772, 11.383], [2.399, -5.301, 12.913], [8.4, 0.128, 12.907], [5.394, -2.592, 12.909], [1.352, -2.588, 12.902], [7.356, 2.827, 12.9], [4.354, 0.116, 12.897], [0.312, 0.111, 12.903], [9.448, -2.59, 12.916], [6.448, -5.315, 12.911], [4.426, -4.509, 13.194], [10.445, 0.92, 13.179], [7.432, -1.784, 13.186], [3.397, -1.801, 13.172], [9.413, 3.618, 13.173], [6.405, 0.91, 13.169], [2.374, 0.878, 13.184], [11.477, -1.814, 13.191], [8.494, -4.549, 13.196], [4.616, -6.276, 15.722], [6.142, -10.356, 15.855], [8.998, -7.261, 15.861], [11.86, -4.111, 15.819], [10.608, -11.265, 15.693], [13.376, -8.088, 15.793], [6.998, -5.558, 17.224], [8.486, -9.678, 17.37], [11.312, -6.522, 17.4], [4.13, -8.721, 17.335], [12.997, -10.58, 17.203], [5.702, -12.823, 17.292], [2.347, -7.173, 19.498], [3.912, -11.241, 19.498], [6.74, -8.077, 19.498], [9.569, -4.913, 19.498], [8.306, -12.145, 19.498], [11.134, -8.981, 19.498], [4.754, -6.42, 21.008], [6.32, -10.488, 21.008], [9.148, -7.324, 21.008], [11.976, -4.16, 21.008], [10.713, -11.392, 21.008], [13.541, -8.228, 21.008], [7.161, -5.666, 23.279], [8.727, -9.735, 23.279], [11.555, -6.57, 23.279], [4.333, -8.831, 23.279], [13.12, -10.639, 23.279], [5.899, -12.899, 23.279], [2.347, -7.173, 24.79], [3.912, -11.241, 24.79], [6.74, -8.077, 24.79], [9.569, -4.913, 24.79], [8.306, -12.145, 24.79], [11.134, -8.981, 24.79]]}, "work_of_adhesion_is_capped": "The calculated work to part is larger than the metal's own work of cohesion, so the work of adhesion is the latter. The work to part is the interface's, and a margin of under about 0.1 J/m² doesn't settle which would break first.", "run_times": ["search of a film's placings with PET-MAD (126 atoms): 89 s on 16 vCPUs (AMD EPYC).", "r²SCAN+rVV10 relaxation of a slab, 5 runs (36 to 126 atoms): 29 to 197 s each on 16 vCPUs (AMD EPYC, Intel Xeon)."]}